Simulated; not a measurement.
{"formula": "Ge2VO6", "space_group": "C2/c", "property": "Bader charges", "method": {"name": "r²SCAN+U (U = 1 eV on V), with Bader's analysis of the density", "program": "our DFT code", "known_error": "In our tests on over 100 crystals, our DFT code's and VASP's mean charges of an element differed by 0.01 e in the median, and by about 0.3 e at most, in perchlorates, where our DFT code's match a calculation with all the electrons."}, "notes": ["Sites are numbered by element in the order of the structure's list, and are given only where an element's atoms differ by 0.05 e or more.", "A Bader charge is not an oxidation state: in a salt it's usually smaller, and in an alloy it also counts how the atoms share the space.", "Our own script averages the atoms' charges, and gives any maximum of the density on a bond between two like atoms of a non-metal or metalloid to those atoms.", "The remaining notes are on the crystal's structure and ground state.", "r²SCAN+U can choose the wrong magnetic order, or give one to a crystal that really has none.", "A U can give moments to a compound with one d electron that really has none, as it does the metal SrVO₃, and VO₂, whose ions really pair."], "caution": "The crystal's structure or ground state is in some doubt; see the notes after the results.", "structure": {"cell": {"a": 9.955, "b": 8.81, "c": 5.516, "beta": 110.53}, "sites": [["Ge", "8f", 0.2036, 0.088, 0.2658], ["V", "4e", 0, 0.3989, 0.25], ["O", "8f", 0.1067, 0.4307, 0.6153], ["O", "8f", 0.1327, 0.0221, 0.9511], ["O", "8f", 0.1455, 0.2762, 0.2422]], "relaxed_in": "r²SCAN+U (U = 1 eV on V)", "starting_structure": "a calculated one from the Alexandria database"}, "values": {"mean_charges_e": {"Ge": 2.54, "V": 2.26, "O": -1.22}, "charges_of_unlike_sites_e": {"O1": -1.22, "O2": -1.27, "O3": -1.19}, "mean_basin_volumes_Å3": {"Ge": 7.4, "V": 7.2, "O": 15.1}}, "ground_state": {"method": "r²SCAN+U", "program": "our DFT code", "energy_above_hull_meV_per_atom": 97, "magnetic_order": "ferromagnetic"}, "notes_on_the_results": {"notes": ["The remaining notes are on the crystal's structure and ground state.", "The crystal lies 97 meV per atom above another structure of this formula, one from our own calculations in space group P4_2/mnm."]}, "run_times": {"this_property": ["Our DFT code, r²SCAN+U single point with Bader charges (18 atoms, 240 k-points, spin-polarised): 37 s on 16 vCPUs (AMD EPYC)."]}}